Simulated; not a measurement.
{"formula": "Sr3Ir2Sn2", "space_group": "Pbcm", "property": "orbital make-up of the electronic states", "method": {"name": "r²SCAN, with Löwdin's projections of the states", "program": "our DFT code", "known_error": "In our tests on 61 crystals, our DFT code and VASP agreed within 0.05 eV on a centre and 1 point on a share nine times in ten, but another choice of orbitals often changes a share by 10 to 60% of itself, and typically moves a centre by 0.1 eV, or by 0.3 for an early metal's d and 0.7 for a metal's p."}, "notes": ["Our DFT code projects the states on free atoms' orbitals, made orthogonal by Löwdin's method, and our own script averages over energy, so counts and shares are approximate.", "A shell's centre is the mean energy of the middle 80% of its filled states, over all its element's atoms, and its marks are the means around their 10% and 90% points. Its count includes its share of the bonds, so a formally empty shell has one too.", "Energies are from the Fermi level, and states are counted down to −12 eV, or −17 for Sn 5s and Sn 5p. A shell may have gaps between its marks, so its centre is a mean and needn't be a level. Weight in a distant band can pull a mark far out, and the centre too.", "Densities of states are of both spins, and are converged to about 5%, except beside narrow peaks and in dips. Those at the Fermi level are averaged over about 0.1 eV, so beside a steep edge they take in its tail.", "The rest of the states lies in shells that aren't named, such as most elements' outer s, or in no orbital, as between the atoms. Most metals' empty p shells aren't projected on, so their neighbours' counts and shares take in part of that weight.", "The empty d shell of Sr is projected on for the shares, and not for the counts.", "The d shell of Sr is wide enough to take in part of the neighbours' states, so its weight at the Fermi level can be too high.", "These states are calculated without spin–orbit coupling, which would split Ir 5d and Sn 5p."], "structure": {"cell": {"a": 6.221, "b": 8.443, "c": 14.379}, "sites": [["Sr", "4d", 0.1291, 0.2374, 0.25], ["Sr", "8e", 0.3514, 0.6048, 0.5942], ["Ir", "8e", 0.1325, 0.5304, 0.0905], ["Sn", "4c", 0.1129, 0.25, 0], ["Sn", "4d", 0.348, 0.586, 0.25]], "relaxed_in": "r²SCAN", "starting_structure": "a calculated one from the Alexandria database"}, "values": {"filled_shells": {"Ir 5d": {"electrons_per_atom": 8.5, "centre_eV": -1.93, "lower_mark_eV": -3.3, "upper_mark_eV": -0.9}, "Sn 5s": {"electrons_per_atom": 1.6, "centre_eV": -7.49, "lower_mark_eV": -8.5, "upper_mark_eV": -4.0}, "Sn 5p": {"electrons_per_atom": 3.4, "centre_eV": -2.29, "lower_mark_eV": -4.2, "upper_mark_eV": -0.4}}, "states_at_the_fermi_level_per_eV_per_atom": 0.38, "mean_states_per_eV_per_atom_in_ranges_from_the_fermi_level": {"−1.5 to 0 eV": 0.73, "−0.3 to 0 eV": 0.51, "0 to 0.3 eV": 0.37, "0 to 1.5 eV": 0.49}, "shares_at_the_fermi_level_percent": {"Sn 5p": 34, "Ir 5d": 32, "Sr 4d": 24, "Sn 5s": 1, "the rest": 9}, "states_at_the_fermi_level_per_eV_per_atom_of_its_element": {"Sr 4d": 0.21, "Ir 5d": 0.43, "Sn 5s": 0.012, "Sn 5p": 0.45}}, "ground_state": {"method": "r²SCAN", "program": "our DFT code", "energy_above_hull_meV_per_atom": 14, "magnetic_order": "none"}, "notes_on_the_results": {"notes": ["Within 1.5 eV of the Fermi level the density of states, per eV and atom and averaged over about 0.1 eV, is highest (1.63) at the lower end of that range. Within 1.5 eV of the Fermi level it is lowest (0.27) at +0.45 eV."]}, "run_times": {"this_property": ["Our DFT code, r²SCAN single point with density of states, 2 runs (28 atoms, 90 k-points, 440-point k-mesh for the density of states): 89 s to 4.0 min each on 16 vCPUs.", "Of these, the runs added for the analysis of the shells (methods run: r²SCAN) used 63 vCPU-minutes.", "Of these, the runs added for the analysis of the Fermi level (methods run: r²SCAN) used 24 vCPU-minutes.", "A calculation may also rest on runs that weren't added for it."]}}